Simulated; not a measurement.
{"formula": "BaPtAs", "space_group": "P2_13", "property": "optical response and colour of a metal", "method": {"name": "r²SCAN+rVV10", "program": "dft", "known_error": "In our tests on 21 metals, its reflectance near 633 nm missed the measured one by 4 percentage points in the median, but by 19 to 28 in copper, TiN and AuAl₂, and in an earlier test by 38 in VN."}, "notes": ["The spectrum is that of independent particles, without local fields or spin–orbit coupling. The free electrons' damping isn't calculated, but taken as 0.1 eV. The transitions between bands are smeared by 0.1 eV, and their lifetimes, which would smooth peaks and dips, are left out.", "A reflectance is a flat surface's at normal incidence, and the colour is that of its mirror reflection in daylight. They and ε are means over polarisations. The film is free-standing and has that mean ε, and the sunlight is AM1.5G. The sphere is far smaller than the wavelength, and a value for a range is a mean over photon energy. The dip is the lowest clear local minimum from 390 to 750 nm, and its place is only rough.", "The lowest plasmon is taken as the first energy at which ε₁ rises through zero with an ε₂ under 2, or under 5 if that zero is sharp. The strongest peak of energy loss can lie far higher. Over 8 eV ε₁ often grazes zero, so the plasmon can be many eV wide, and another zero could have counted. Its energy hasn't been tested against measurement."], "caution": "The crystal's structure or ground state is in some doubt; see the notes after the results.", "structure": {"cell": {"a": 6.728}, "sites": [["Ba", "4a", 0.1132, 0.1132, 0.1132], ["Pt", "4a", 0.4034, 0.4034, 0.4034], ["As", "4a", 0.8287, 0.8287, 0.8287]], "relaxed_in": "r²SCAN+rVV10", "starting_structure": "a calculated one from the Materials Project"}, "values": {"unscreened_plasma_energy_of_free_electrons_eV": 1.56, "lowest_plasmon_eV": 11.74, "interband_onset_eV": null, "reflectance_percent": {"450 nm": 40, "550 nm": 41, "633 nm": 39, "650 nm": 38}, "permittivity_at_633_nm": {"ε1": 8.4, "ε2": 12}, "dip_in_reflectance": {"wavelength_nm": 510, "reflectance_percent": 38}, "interband_ε2": {"0.5 eV": 45, "0.75 eV": 39, "1 eV": 15, "1.25 eV": 10, "1.5 eV": 10, "2 eV": 12, "3 eV": 11, "5 eV": 5.7}, "colour_CIELAB": {"L*": 70, "a*": 0, "b*": 1, "C*": 1}, "sunlight_absorbed_by_an_opaque_piece_percent": 57, "daylight_through_a_10_nm_film_percent": 34, "absorption_of_a_small_sphere_in_water_um2_per_um3": {"400 to 700 nm": 14, "700 to 1350 nm": 8.1}, "mean_interband_ε2_from_800_to_2500_nm": 22}, "ground_state": {"method": "r²SCAN+rVV10", "program": "dft", "energy_above_hull_meV_per_atom": 0, "magnetic_order": "none"}, "notes_on_the_results": {"notes": ["The mean ε₁ first rises through zero at 0.20 eV, but with an ε₂ of 64 that is too damped to count as a plasmon. The lowest zero that is sharp, or has little loss, is the plasmon at 11.74 eV.", "Up to 8 eV, the mean ε₂ of the transitions between bands has local peaks of 49 at 0.6 eV and 14 at 2.2 eV. It is already over 1 at 0.3 eV, the lowest energy that is looked at, so no onset is given. A clear window, in which it stays under 1 just above the plasmon, is looked for only where the plasmon lies under 5 eV.", "Between 0.5 and 5 eV, a small sphere of it in water absorbs with its most prominent peak at 1.11 eV, where its cross-section for each volume is 11 μm² per μm³ and ε is −0.14 + 9.9i. By 5 eV that cross-section has risen further, to 63. The sphere's plasmon needs ε₁ near −3.5 and a small ε₂.", "The remaining notes are on the crystal's structure and ground state.", "Only estimates put some other structures of this formula higher, so one may still be lower. They rest partly on a stored DFT result in the DFT code's r²SCAN, shifted by a fit to the scale of the DFT code's r²SCAN+rVV10, and partly on a structure that a learned potential relaxed, and DFT didn't."]}, "run_times": {"this_property": ["r²SCAN+rVV10 single point with independent-particle optics (12 atoms, 250 k-points, 125 empty bands): 30 min on 4 vCPUs (AMD EPYC)."]}}